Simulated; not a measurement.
{"formula": "AgCuO2", "space_group": "P6_3/mmc", "property": "orbital make-up of the electronic states", "method": {"name": "r²SCAN+U (U = 3 eV on Cu), with Löwdin's projections of the states", "program": "our DFT code", "known_error": "In our tests on eleven compounds of Cr to Ni, VASP's U, which acts on other orbitals than our DFT code's, gave the d states 1 to 9 points more of the valence edge, in one made the lowest empty state another band's, and moved the d states' centre up by up to 0.4 eV and the anion's p down by up to 0.6 in the five where those were compared, while another choice of orbitals often changes a share by 10 to 60% of itself."}, "notes": ["Our DFT code projects the states on free atoms' orbitals, made orthogonal by Löwdin's method, and our own script averages over energy, so counts and shares are approximate.", "A shell's centre is the mean energy of the middle 80% of its filled states, over all its element's atoms, and its marks are the means around their 10% and 90% points. Its count includes its share of the bonds, so a formally empty shell has one too.", "What a shell has below the lowest energy that is counted, as in the 2s bands of N, O and F, is left out, so its count can be short.", "Energies are from the valence-band top, and states are counted down to −12 eV. A shell may have gaps between its marks, so its centre is a mean and needn't be a level. Weight in a distant band can pull a mark far out, and the centre too.", "The U lowers the filled states of the shell that it acts on and raises the empty ones, so these figures depend on its size.", "The shares of the highest filled and the lowest empty state are means over any states that are degenerate with them. Those within 0.3 eV can differ, since a flatter band nearby can outweigh that state.", "The rest of the states lies in shells that aren't named, such as most elements' outer s, or in no orbital, as between the atoms. Most metals' empty p shells aren't projected on, so their neighbours' counts and shares take in part of that weight.", "The remaining notes are on the crystal's structure and ground state.", "A real form can lie above another if it is made at high pressure or temperature. DFT can also misrank two forms, as r²SCAN puts rutile above anatase, and hcp Co above bcc.", "A non-collinear magnetic order, of which none was calculated, may be lower.", "In our tests on ten oxides and oxychlorides of divalent Cu, the gap in r²SCAN with a U missed measured ones by 0.4 eV on average, and was from 1.0 too narrow to 0.4 too wide.", "r²SCAN+U can choose the wrong magnetic order, or give one to a crystal that really has none.", "Where Cu is beyond divalent, the gap and the moments can be false: r²SCAN with a U gave both to LaCuO₃, whose films are paramagnetic metals (Wang et al., arXiv:2504.07369, 2025)."], "caution": "The crystal's structure or ground state is in some doubt; see the notes after the results.", "structure": {"cell": {"a": 2.965, "c": 12.305}, "sites": [["Ag", "2c", "1/3", "2/3", 0.25], ["Cu", "2a", 0, 0, 0], ["O", "4f", "1/3", "2/3", 0.0825]], "relaxed_in": "r²SCAN+U (U = 3 eV on Cu)", "starting_structure": "a calculated one from the Alexandria database"}, "values": {"filled_shells": {"Ag 4d": {"electrons_per_atom": 9.7, "centre_eV": -3.66, "lower_mark_eV": -5.2, "upper_mark_eV": -1.8}, "Cu 3d": {"electrons_per_atom": 9.0, "centre_eV": -4.95, "lower_mark_eV": -7.0, "upper_mark_eV": -2.6}, "O 2p": {"electrons_per_atom": 5.0, "centre_eV": -3.56, "lower_mark_eV": -6.7, "upper_mark_eV": -1.0}}, "shares_within_0.3_eV_of_the_valence_band_top_percent": {"O 2p": 43, "Ag 4d": 39, "Cu 3d": 9, "the rest": 8}, "shares_within_0.3_eV_of_the_conduction_band_bottom_percent": {"Cu 3d": 51, "O 2p": 31, "Ag 4d": 3, "the rest": 15}, "shares_of_the_highest_filled_state_percent": {"Ag 4d": 44, "O 2p": 44, "Cu 3d": 4, "the rest": 8}, "shares_of_the_lowest_empty_state_percent": {"Cu 3d": 55, "O 2p": 24, "Ag 4d": 3, "the rest": 17}}, "ground_state": {"method": "r²SCAN+U", "program": "our DFT code", "energy_above_hull_meV_per_atom": 25, "magnetic_order": "antiferromagnetic"}, "notes_on_the_results": {"notes": ["The remaining notes are on the crystal's structure and ground state.", "Another structure of this formula, one from the Materials Project in space group P2/m, lies 7 meV per atom below the crystal.", "The electrons with a U may settle in several states, and this is the lowest that a search found in this cell."]}, "run_times": {"this_property": ["Our DFT code, r²SCAN+U single point with density of states (8 atoms, 363 k-points, 2,420-point k-mesh for the density of states, spin-polarised): 21 s on 16 vCPUs (Intel Xeon)."]}}